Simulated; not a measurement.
{"property": "capture of carriers at a defect's level", "host": "crystalline InGaZnO₄, with Ga and Zn ordered in rows", "formula": "InGaZnO4", "space_group": "P2/m", "defect": "Sn on a site of In next to an interstitial F", "symbol": "Sn_In–F_i", "level": "(+2/+1)", "lies_on": "site 1 of In's 2 kinds (6 O at a mean 2.19 Å in the crystal)", "method": "Every value is calculated by DFT, and not measured, in our plane-wave PAW DFT code. Each is under its method's name: the screened hybrid HSE06; DD-r²SCAN, which is r²SCAN with a share of 1/ε∞ = 0.247 of unscreened exact exchange; the middle-range hybrid HISS; or plain r²SCAN, whose gap is too narrow. The cell has 168 sites, on r²SCAN's lattice, with one mean-value k-point and smooth cutoffs centred on 510 eV (HSE06 and HISS) and 570 eV (DD-r²SCAN and r²SCAN). Each charge's start came from a search of many sites, shapes and spins in r²SCAN and HSE06, on an earlier build. HSE06 relaxed those starts. To find two states that a downhill path joins, one charge's structure is then given the other charge and relaxed. Each method relaxed both states at those spins, and followed each along the line through the minima, with closed shells kept unpolarised. Lower electronic states were searched for at both minima's structures, and not at the other points. The points take a looser SCF tolerance than the default, which moved a test's energy by under 0.2 meV. Where the carrier leaves its orbital on the defect, the difference of the two curves is extended as a straight line. Levels have Kumagai and Oba's correction (Phys. Rev. B 89, 195205), and count from that method's own band edges. The ions beyond the cell are added, as a second vibration that a point charge displaces, to the relaxation energies, Huang–Rhys factors, light, barriers and cross-sections. Cross-sections follow Alkauskas, Yan and Van de Walle (Phys. Rev. B 90, 075202), on each method's anharmonic curves. All take HSE06's electron–phonon coupling with the bands within 26 meV of the edge, uncorrected for the cell's charge, and a point charge's Sommerfeld factor at HSE06's harmonic mean mass. That analysis is by our own code. There is no spin–orbit coupling, dispersion term, vibrational entropy or narrowing of the gap by vibrations.", "lab_check": {"result": "This kind missed most of the marks that were set before it was compared with measurements. Only its levels passed. The figures are HSE06's, mostly for Si, Ge and GaN, and no gate oxide or silicon nitride was checked.", "levels": "Passed in HSE06 and DD-r²SCAN, and missed in the other two. 55 of 57 were found, and missed by 0.13 eV on average (10% of the gap), and by up to 0.67. DD-r²SCAN's missed by 0.13, HISS's by 0.18 and r²SCAN's by 0.28. Differences within a host missed by 0.14 eV, which is 90% of their mean size, though those over 0.2 eV had the right sign in 93% of pairs. The only three in oxides (Ga₂O₃ and ZnO) were all about 0.4 eV too shallow (34 to 71% of their depth). HSE06's gaps of GaN and AlN are 8% too narrow, and the other hybrids' 5 to 16% too wide. Oxides' gaps may be further off.", "relaxation_energies": "Missed. 20 were too large by 0.17 eV on average (53% of the measured mean), as an offset and not a factor, and the other hybrids' were larger still. In GaN about 0.07 eV of that comes from how the measured ones are defined. Changes within a host were good to 28%, and those over 0.1 eV had the right sign in 96% of pairs. Ten phonon energies were 37% too low, largely as they leave out the ions beyond the cell.", "light": "Missed. All 16 energies were too low, by 0.45 eV on average (17%; DD-r²SCAN's missed by 12% and HISS's by 11%) and by up to 1.3 in ZnO, though changes over 0.2 eV within a host all had the right sign. Ten widths in GaN were within 11% on average, but their order was unreliable.", "cross_sections": "Missed badly. 30 of 44 got a value. The 16 that release under three times their relaxation energy were off by a median factor of 10, and by up to 10⁵. The other 14 were off by a median factor of about 6,000, and by up to 10¹⁰ or more, nearly all too low, as were all 7 at attractive centres.", "barriers": "Missed. The cross-sections' own had a value for only 11, which missed by 0.02 eV on average, or as much as their size. Of the 16 classical barriers on the curves, 8 were under 0.1 eV, and the rest were 0.12 to 2.3 eV. So a high barrier or a small cross-section here doesn't show that the real capture is slow."}, "known_error": "A random sample, of 69 levels of 25 defects, was repeated in HSE06 in a cell about twice as large, at one k-point. In gaps over 2 eV the levels moved by 0.3% of the gap on average, the relaxation energies by 1.5% of their mean and the barriers by 5% of theirs. In narrower gaps those were 1.3%, 7% and 27%, the last mostly in a few cases. Cross-sections typically moved under twofold, but at worst by over 10⁵ (in Ge). By the later, fuller set of those repeats, about one in nine distances between the minima, and one in seven Huang–Rhys factors, moved by 10% or more. Searching 26 crossings in all coordinates changed their barriers by about 20% of their mean, and lowered 5 by over 0.1 eV. In a small cell, VASP's HSE06 repeated 172 sums of the two relaxation energies to 0.3% of their mean in the wider gaps, and to 0.5% in the narrower. In one more it ended in another electronic state, and was 55% higher. A barrier that rests on an extended curve is rough. Searching 61 defects again, with three times the random moves, found a lower state at 7 of their 183 stable charges (4%).", "definitions": "Q is the mass-weighted distance along the straight line from the higher charge's minimum (x = 0) to the lower's (x = 1). A charge's relaxation energy is its energy at the other's structure above its own minimum. Its phonon energy is from the cell's curvature along Q about that minimum, and its Huang–Rhys factor counts the phonons in its relaxation. A barrier on the curves is the least classical energy at which the two states meet, with the carrier at its band's edge. Tunnelling or a crossing off the line can make a real activation energy far lower, and a repulsive centre's field adds to it. Marcus's is (released − λ)²/4λ, for the mean relaxation energy λ, where the two are within twofold. A capture is inverted if it releases more than the final charge's relaxation energy. Light's energies are vertical ones, between the level and that band's edge. They're given where they lie in the gap and both charges keep the carrier on the defect, and don't show that it glows. A width is at half height, for a Gaussian. It takes one vibration along the line for all those in the cell, and so is narrower than they would give wherever soft and stiff ones both take part. A cross-section is for direct capture by many phonons alone, into one final structure, and is the coefficient over √(3kT/m), with the density-of-states mass. It leaves out capture through excited or hydrogen-like states, other vibrations, Auger capture and light, so a real one can be far larger. The carrier is taken to be in its band, though many oxides trap holes by themselves. A host's atom between the sites, with an empty site beside it, has sometimes just swung aside by about 1 Å, with its bonds whole. A small v is a vacancy.", "notes_with_values_in_HSE06_unless_they_name_another_method": ["Some of these results are doubtful; see the notes after them."], "band_gap_eV": {"HSE06": 3.02, "DD-r²SCAN": 4.08, "HISS": 4.04, "r²SCAN": 1.79}, "level_above_valence_band_eV": {"HSE06": 1.65, "DD-r²SCAN": 2.02, "HISS": 2.28, "r²SCAN": 0.37}, "distance_between_the_minima_u½Å": {"HSE06": 10.32, "DD-r²SCAN": 10.33, "HISS": 10.43, "r²SCAN": 10.35}, "longest_move_of_an_atom_Å": {"HSE06": 1.66, "DD-r²SCAN": 1.66, "HISS": 1.68, "r²SCAN": 1.63}, "part_of_each_relaxation_energy_from_ions_beyond_the_cell_eV": 0.26, "states": [{"charge": 2, "net_spin_μB": 0, "structure_in_HSE06": "One Sn lies on a 6-fold site of In, with 5 O at 1.99 to 2.12 Å and 1 F at 2.26 Å. One F lies on a 4-fold site of O, with 1 Zn at 2.23 Å, 1 Sn at 2.26 Å, 2 In at 2.26 to 2.34 Å and 4 O at 2.62 to 2.79 Å. One O lies 0.88 Å from a 4-fold site of O, with 1 O at 1.42 Å, 1 Zn at 2.01 Å and 1 Sn at 2.02 Å.", "relaxation_is_a_rough_one_from_an_extended_curve_in": "HSE06 and r²SCAN", "relaxation_energy_eV": {"HSE06": 3.2, "DD-r²SCAN": 3.46, "HISS": 4.02, "r²SCAN": 1.63}, "phonon_energy_meV": {"HSE06": 33, "DD-r²SCAN": 33, "HISS": 34, "r²SCAN": 31}, "Huang_Rhys_factor": {"HSE06": 94.0, "DD-r²SCAN": 100.0, "HISS": 110.0, "r²SCAN": 48.0}}, {"charge": 1, "net_spin_μB": 1, "structure_in_HSE06": "One O lies between the sites, with 1 Sn at 2.04 Å, 1 F at 2.05 Å, 1 Zn at 2.13 Å, 1 In at 2.30 Å and 4 O at 2.41 to 2.74 Å. One Sn lies on a 6-fold site of In, with 6 O at 2.02 to 2.13 Å. One F lies between the sites, with 4 O at 2.05 to 2.59 Å, 2 In at 2.12 to 2.35 Å and 1 Zn at 2.16 Å.", "relaxation_is_a_rough_one_from_an_extended_curve_in": "HSE06, DD-r²SCAN, HISS and r²SCAN", "relaxation_energy_eV": {"HSE06": 4.51, "DD-r²SCAN": 5.27, "HISS": 5.61, "r²SCAN": 4.09}, "phonon_energy_meV": {"HSE06": 28, "DD-r²SCAN": 29, "HISS": 29, "r²SCAN": 28}, "Huang_Rhys_factor": {"HSE06": 150.0, "DD-r²SCAN": 180.0, "HISS": 190.0, "r²SCAN": 140.0}}], "electron_capture": {"reaction": "Sn_In–F_i(+2) + e⁻ → Sn_In–F_i(+1)", "centre": "attractive", "energy_released_eV": {"HSE06": 1.37, "DD-r²SCAN": 2.06, "HISS": 1.76, "r²SCAN": 1.42}, "barrier_rests_on_an_extended_curve_in": "DD-r²SCAN, HISS and r²SCAN", "Marcus's_barrier_eV": {"HSE06": 0.4, "DD-r²SCAN": 0.3, "HISS": 0.48}, "no_cross_section": "No usable electron–phonon coupling was obtained."}, "hole_capture": {"reaction": "Sn_In–F_i(+1) + h⁺ → Sn_In–F_i(+2)", "centre": "repulsive", "energy_released_eV": {"HSE06": 1.65, "DD-r²SCAN": 2.02, "HISS": 2.28, "r²SCAN": 0.37}, "Marcus's_barrier_eV": {"HSE06": 0.31, "DD-r²SCAN": 0.31, "HISS": 0.33}, "no_cross_section": "No usable electron–phonon coupling was obtained."}, "agreement_between_methods": {"the_level_lies": {"in the gap's upper half": "HSE06 and HISS", "in the gap's lower half": "DD-r²SCAN and r²SCAN"}, "the_lower_barrier_on_the_curves_is": {"the hole's": "HSE06 and HISS", "neither, within 0.05 eV or both too high": "DD-r²SCAN", "the electron's": "r²SCAN"}, "the_electron's_capture_is": {"not inverted": "HSE06, DD-r²SCAN, HISS and r²SCAN"}, "the_hole's_capture_is": {"not inverted": "HSE06, DD-r²SCAN, HISS and r²SCAN"}, "range_of_λ_among_the_hybrids_as_percent_of_its_mean": 22}, "atoms_in_HSE06": {"orbital_that_takes_the_carrier": "By Löwdin's projections at x = 0.5 and one k-point, which can make like atoms differ, it has 46% on O1 (mostly p) and 38% on O2 (mostly p), and 1% on the half of the atoms that is furthest from the defect.", "bonds_and_near_distances_that_change_most_Å_from_+2_to_+1": ["O1–In2 3.694 → 2.302", "Sn1–F1 2.257 → 3.460", "Zn2–O1 3.169 → 2.128", "O1–O2 1.419 → 2.414", "O1–Zn1 2.013 → 2.875", "O2–Sn1 2.800 → 2.099"], "columns": "atom | place at x = 0, in Å from the defect's middle | move to x = 1, in Å | moments at x = 0 and 1, in μB | Bader charges likewise", "nearest_atoms": ["O1 | -0.79 0.90 0.66 | 0.36 -1.62 -0.12 | 0.00 0.73 | -0.69 -0.81", "Sn1 | 0.41 0.52 -0.91 | -0.16 0.10 0.07 | 0.00 0.01 | 2.57 2.55", "F1 | 0.38 -1.42 0.26 | 0.17 -1.11 0.34 | 0.00 0.14 | -0.81 -0.73", "O2 | -1.87 1.70 0.19 | 0.53 -0.21 0.00 | 0.00 0.08 | -0.70 -1.28", "O3 | 1.92 -0.48 -1.75 | -0.13 0.01 0.11 | 0.00 0.00 | -1.29 -1.31", "O4 | 0.28 2.34 -1.74 | 0.04 0.05 -0.06 | 0.00 0.00 | -1.31 -1.31", "O5 | -1.21 -0.42 -1.79 | -0.07 0.01 -0.10 | 0.00 0.00 | -1.31 -1.33", "O6 | 1.93 1.36 0.30 | -0.09 0.06 0.03 | 0.00 0.00 | -1.33 -1.33", "Zn2 | 0.30 -1.45 2.48 | -0.03 0.04 -0.06 | 0.00 0.01 | 1.37 1.40", "In1 | 2.06 -2.46 -0.83 | -0.01 -0.04 -0.05 | 0.00 0.00 | 2.00 2.00", "In2 | -1.43 -2.42 -0.84 | 0.04 0.04 0.11 | 0.00 0.00 | 2.00 2.02", "O7 | 0.46 0.46 2.78 | -0.09 0.10 -0.06 | 0.00 0.00 | -1.32 -1.33", "O8 | 0.30 -3.27 -1.83 | -0.03 -0.02 -0.03 | 0.00 0.00 | -1.32 -1.31"]}, "curves_in_HSE06": {"columns": "x | Q in u½Å | the cell's energy in eV above its own minimum, of Sn_In–F_i(+2) | of Sn_In–F_i(+1). Brackets mark a point that the curve leaves out, as one charge's electrons are changing their state there or before it, and a dash one that wasn't obtained.", "points": ["-0.41 | -4.22 | 2.626 | (4.253)", "-0.30 | -3.12 | 1.404 | (3.041)", "-0.20 | -2.06 | 0.605 | (2.249)", "-0.10 | -1.07 | 0.158 | (1.807)", "0.00 | 0.00 | 0.000 | (1.652)", "0.10 | 1.03 | 0.137 | (1.789)", "0.20 | 2.06 | 0.504 | (2.149)", "0.30 | 3.10 | 1.020 | 2.330", "0.40 | 4.13 | 1.583 | 1.830", "0.50 | 5.16 | 2.096 | 1.387", "0.60 | 6.19 | 2.489 | 0.995", "0.70 | 7.22 | 2.732 | 0.636", "0.80 | 8.26 | 2.835 | 0.321", "0.90 | 9.29 | 2.854 | 0.091", "1.00 | 10.32 | (2.877) | 0.000", "1.13 | 11.64 | (3.062) | 0.188", "1.22 | 12.64 | (3.424) | 0.625", "1.33 | 13.69 | (4.099) | 1.421", "1.43 | 14.75 | (5.139) | 2.620"]}, "host_crystal": {"primitive_cell_Å": ["6.6346 0.0248 0.0275", "-1.6479 2.8543 0.0000", "1.6985 0.9806 8.6074"], "supercell_matrix": [[-2, -3, 1], [0, 3, -1], [-1, -3, -1]], "nearest_image_Å": 13.2, "means_over_directions_in_r²SCAN": {"optical_permittivity": 4.05, "static_permittivity": 11.9, "mean_longitudinal_optical_phonon_meV": 70}, "masses_of_one_band_and_valley_in_HSE06": {"electron": {"density_of_states": 0.25, "harmonic_mean": 0.25}, "hole": {"density_of_states": 2.1, "harmonic_mean": 1.7}}}, "notes_on_the_results": {"notes_with_values_in_HSE06_unless_they_name_another_method": ["The search for starts, in HSE06 or r²SCAN, met a state well under its own lowest Sn_In–F_i(+2), at this charge or another, in which the host had rearranged further or another defect had formed. That state wasn't taken as a start.", "At the other charge's structure Sn_In–F_i(+2) has a lower electronic state than the one whose values are given: by 1.09 eV in DD-r²SCAN (net spin 0 μB) and 1.10 eV in HISS (net spin 2 μB).", "In Sn_In–F_i(+2) an atom has taken another's site.", "In the search for starts this pair at +1 lay above its separated parts at every Fermi level, so there it isn't bound, and would last only while they can't move.", "When the search's Sn_In–F_i(+2), which is 1.58 eV above the lowest, was given an electron, a carrier stayed spread over the cell as it relaxed.", "In HSE06, DD-r²SCAN and HISS an atom moves by over 0.6 Å, so one straight vibration describes the change only roughly.", "In r²SCAN a curve has a hump between the minima, so the straight line is a poor path, and its barriers, phonon energies and cross-sections may be far off."]}, "run_times": ["HSE06 relaxation and search for lower electronic states in our DFT code, 4 runs (169 atoms): 24 to 45 s each on one H100.", "HSE06 in our DFT code: both charges' relaxations, the points of both curves, and the searches for lower electronic states (169 atoms): 435 s on one H100.", "HSE06 relaxation of the perfect supercell, and band edges in the primitive cell, in our DFT code (168 atoms): 20 s on one H200.", "DD-r²SCAN in our DFT code: both charges' relaxations, the points of both curves, and the searches for lower electronic states (169 atoms): 522 s on one H100.", "DD-r²SCAN relaxation of the perfect supercell, and band edges in the primitive cell, in our DFT code (168 atoms): 20 s on one H200.", "HISS in our DFT code: both charges' relaxations, the points of both curves, and the searches for lower electronic states (169 atoms): 495 s on one H100.", "HISS relaxation of the perfect supercell, and band edges in the primitive cell, in our DFT code (168 atoms): 41 s on one H200.", "r²SCAN in our DFT code: both charges' relaxations, the points of both curves, and the searches for lower electronic states (169 atoms): 1,994 s on 32 vCPUs (AMD EPYC 9755).", "r²SCAN relaxation of the perfect supercell, and band edges in the primitive cell, in our DFT code (168 atoms): 36 s on 32 vCPUs (AMD EPYC)."]}